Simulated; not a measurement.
{"formula": "Cs2CoF6", "space_group": "Fm-3m", "property": "band gap and magnetic moments under pressure", "method": {"name": "r²SCAN+U (U = 2.3 eV on Co), from cells of slightly less and more volume with the shape and atoms relaxed, at 0 K", "program": "dft", "known_error": "In our tests of r²SCAN on nine mostly stiff crystals without moments, the gap's dE/d ln V was on average 1.0 eV from the measured one and its dE/dP 7 meV per GPa, though a soft crystal's error per GPa can be many times that, and those tests say nothing of a magnet's slopes."}, "notes": ["The remaining notes are on the crystal's structure and ground state.", "In our tests on five chlorides and bromides, the gap in r²SCAN with a U was up to 1.5 eV too narrow. We have tested no fluoride, whose gap may be several eV too narrow.", "r²SCAN+U can choose the wrong magnetic order, or give one to a crystal that really has none."], "caution": "The crystal's structure or ground state is in some doubt; see the notes after the results.", "structure": {"cell": {"a": 8.906}, "sites": [["Cs", "8c", 0.25, 0.25, 0.25], ["Co", "4a", 0, 0, 0], ["F", "24e", 0.2012, 0, 0]], "relaxed_in": "r²SCAN+U (U = 2.3 eV on Co)", "starting_structure": "a measured one from the Crystallography Open Database"}, "values": {"gap_slope_with_pressure_meV_per_GPa": -61.9, "gap_slope_with_log_volume_eV": 1.2, "least_direct_gap_slope_with_log_volume_eV": 1.01, "log_moment_slope_with_log_volume": 0.1, "hydrostatic_bulk_modulus_GPa": 19.4}, "ground_state": {"method": "r²SCAN+U", "program": "dft", "energy_above_hull_meV_per_atom": 0, "band_gap_eV": 2.26, "magnetic_order": "ferromagnetic", "kind_of_order_is_decided_in_this_method": false}, "notes_on_the_results": {"notes": ["With 2% less and more volume (steps of 0.02 in ln V), and the shape and atoms relaxed, in the same magnetic order, the pressure changes by +0.41 and −0.37 GPa, which is a bulk modulus of 19.4 GPa.", "The r²SCAN+U gap changes by −25 meV when squeezed and by +23 meV when stretched, so dE/d ln V is 1.20 eV and dE/dP is −61.9 meV per GPa.", "The least direct gap changes by −21 meV when squeezed and by +19 meV when stretched, so its dE/d ln V is 1.01 eV and its dE/dP is −51.8 meV per GPa.", "The integral of the spin density's size, which is 0.15 μB per atom, changes by −0.20% when squeezed and by +0.18% when stretched, so d ln m/d ln V is 0.10. The net moment doesn't change.", "The remaining notes are on the crystal's structure and ground state.", "The magnetic order is undecided, since the lowest states are too close to rank with confidence.", "The gap depends on the order: in r²SCAN+U and on the same k-points, another state, with opposed spins and no net moment, has a gap that is 0.06 eV wider."]}, "run_times": {"this_property": ["r²SCAN+U relaxation in a fixed cell, 5 runs (9 atoms, 6×6×6 k-mesh, spin-polarised): from 8 s to 13 s (both of those: 1 step) on 16 vCPUs (AMD EPYC), summing to 53 s.", "r²SCAN+U single point with band energies, 3 runs (9 atoms, 6×6×6 k-mesh, bands at 35 k-points, spin-polarised): 19 to 24 s each on 4 vCPUs (AMD EPYC), summing to 66 s.", "Together these used 19 vCPU-minutes."]}}